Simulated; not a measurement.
{"formula": "PbO", "space_group": "Aem2", "property": "second-order optical susceptibility", "method": {"name": "r²SCAN perturbation theory to third order, for the electrons at low frequency with the ions held, on the structure from r²SCAN+rVV10", "program": "The DFT code, with our own scripts for the figures over directions", "known_error": "In our tests on 17 crystals with gaps over 1.5 eV in r²SCAN, a main entry was typically 15% from the one measured with infrared light and at worst 3 times it, in NaNO₂, and small entries were far rougher."}, "notes": ["The response has local fields but no excitons, and keeps r²SCAN's own gap, which is about 2.2 eV on its k-mesh, though a mesh can miss the band edges.", "d is half of χ⁽²⁾, in Voigt's notation with x, y and z along a, b and c. Symmetry, and Kleinman's at low frequency, gives the entries that aren't listed, and all change sign in the inverted crystal.", "A powder's d is Kurtz and Perry's root mean square over orientations, which ignores phase matching. The largest d is a size, without its sign.", "Where a cation has a lone pair, as Pb, Bi and Sn can, r²SCAN can greatly overstate the polar distortion, as it did in PbTiO₃ and Sn₂P₂S₆.", "The tests that give the known error had no compound of Pb.", "The values leave out spin–orbit coupling.", "The remaining notes are on the crystal's structure and ground state.", "The gap in r²SCAN+rVV10 is typically 20 to 30% too narrow, by our tests.", "With spin–orbit coupling a gap in r²SCAN+rVV10 is usually too narrow, so it needn't be nearer the real one than the gap without."], "caution": "Some of these results are doubtful; see the notes after them.", "values": {"powder_d_pm_per_V": 8.14, "largest_d_with_pump_and_harmonic_polarised_alike_pm_per_V": 12.0, "light_polarised_for_that_d": "at θ = 57° from z and φ = 90° from x", "d_pm_per_V": {"d32": -11.0, "d31": -5.63, "d33": 4.26}, "refractive_indices_for_light_polarised": {"along a": 2.445, "along b": 2.702, "along c": 2.634}, "miller_ratio_pm_per_V": 0.043}, "measured": ["Measured on PbO (litharge, P4/nmm): refractive index 2.67 (at 670.8 nm, in the basal plane).", "Measured on PbO (litharge, P4/nmm): refractive index 2.535 (at 671 nm, along c, lithium line).", "Measured on PbO (P4/nmm): refractive index 2.665 (at 671 nm, in the basal plane).", "Measured on PbO (litharge, tetragonal): refractive index 2.535 (at 671 nm, along c, lithium light).", "Measured on PbO (litharge, P4/nmm): refractive index 2.665 (at 671 nm, in the basal plane, lithium line)."], "structure": {"cell": {"a": 6.057, "b": 4.871, "c": 5.07}, "sites": [["Pb", "4c", 0.229, 0.25, 0], ["O", "4c", 0.1344, 0.25, 0.444]], "relaxed_in": "r²SCAN+rVV10", "starting_structure": "a calculated one from the Open Quantum Materials Database"}, "ground_state": {"method": "r²SCAN+rVV10", "program": "dft", "energy_above_hull_meV_per_atom": 36, "magnetic_order": "none"}, "notes_on_the_results": {"notes": ["Miller's ratio is the powder's d over the cube of the mean linear susceptibility. The run bounds its own numerical error at 0.02 pm/V in an entry of d.", "A polar vibration, at 33 cm⁻¹, is too near zero to tell whether the crystal would distort.", "The remaining notes are on the crystal's structure and ground state.", "In a separate calculation of its elastic constants at 0 K, a strain lowered the structure's energy, so it came out mechanically unstable. These values are for it undistorted.", "The crystal lies 36 meV per atom above another structure of this formula, a measured one (COD 9012701) in space group P4/nmm."]}, "run_times": {"this_property": ["r²SCAN DFPT Raman tensors and χ⁽²⁾ with their ground state (4 atoms, 196 k-points, 847-point k-mesh for the density and further k-points of its own for the field's response): 82 s on 16 vCPUs (Intel Xeon)."]}}